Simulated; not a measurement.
{"material": "amorphous SiO₂/largely crystalline HfO₂ with an oxide layer of 50% B and 50% Pa, at 3.6×10¹⁴ cations/cm²", "family": "thinner and thicker dipole layers between amorphous silica and largely crystalline hafnia", "design": {"dopant": "Pa", "codopant": "B", "share": 50, "cations": 4}, "added_cations_1e14_per_cm2": {"B": 1.81, "Pa": 1.81}, "method": "Learned potentials made this structure. NEP89 quenched the two films, and PET-MAD relaxed them, and then, with every mass set to 25 u, melted the middle of the stack at 5000 K, held it at 3200 K for 4.5 ps, cooled it to 1400 K in 9 ps and then to 100 K, and relaxed it. r²SCAN at 500 eV (PAW, Γ point, dipole correction) then relaxed it for up to 12 steps, towards 0.12 eV/Å. Atoms tagged 0 stayed where the potentials put them, and those tagged 2 moved as one body. The undoped stacks' and crystalline oxides' values were calculated beforehand in the DFT code, with the same PAW files. A threshold shift is the vacuum step of a blank, which is the same stack with a layer of HfO₂, less this stack's. The blank's layer has as many cations as this one. What HSE06 adds to the blank is taken from a blank with eight. No cell was tested for whether bonds still join the silica to the hafnia.", "check_against_measurements": "At this dose the method failed its check. With La, Al and Y, mean shifts from the blank were 0.165 V off, where predicting no shift gives 0.166, though the three came out in the measured order. From the stack with no layer, which wasn't the check's zero, they were 0.05 V off. The measured values were interpolated or scaled from other doses, and the other elements and quantities are unchecked at this one. No measured shift was compared for B. No measured shift was compared for Pa.", "limits": "There is no silicon channel, gate metal or fixed charge, and the layer was put at the interface by hand. The potentials have no explicit long-range electrostatics. PET-MAD's energies favour large dipoles more than r²SCAN's do, so it probably exaggerates differences between layers. The slab's free faces can set its gap. The melt's height is fixed by an assumed volume for each oxide, which the added thickness mostly repeats.", "note": "This is one small glass. Its step scatters from glass to glass by 0.6 to 1.2 V, depending on the layer, so only the mean of many is a prediction. A state's shares are as the DFT code divides it among the atoms, and another division would give other shares.", "zero_of_the_shifts": "The blank only adds HfO₂ to HfO₂, which should shift nothing, yet its vacuum step lies 0.21 ± 0.05 V from that of the stack with no layer, for an unknown cause. So the zero of these shifts is unsure by about that much, and those from the blank were mostly more negative than the measured ones.", "threshold_shift_of_all_cells_V": {"mean": -0.231, "standard_error": 0.065, "cells": 126, "mean_from_the_stack_with_no_layer": -0.014}, "r2SCAN": {"vacuum_step_hafnia_less_silica_eV": -1.92, "slab_gap_eV": 3.309, "highest_filled_state_shares": {"O": 0.96, "Si": 0.02, "Hf": 0.02, "B": 0.0, "Pa": 0.0}, "lowest_empty_state_shares": {"O": 0.1, "Si": 0.0, "Hf": 0.01, "B": 0.0, "Pa": 0.89}, "threshold_shift_V": 0.082, "largest_force_left_eV_per_angstrom": 1.388, "dopants": {"B": {"effective_coordination_number": 2.93, "oxygen_bond_angstrom": 1.37, "share_of_its_oxygens_on_Si": 0.33, "share_of_its_oxygens_on_Hf": 0.67}, "Pa": {"effective_coordination_number": 4.48, "oxygen_bond_angstrom": 2.134, "share_of_its_oxygens_on_Si": 0.36, "share_of_its_oxygens_on_Hf": 0.73}}, "Si_O_Si_bridges": 42, "oxygens_on_one_Si": 12, "O_O_bonds": 0}, "structure_from_the_learned_potentials": {"cell_angstrom": [10.5, 10.5, 28.0], "elements": "O Si Si O O Si Si O O Si O O O O O O Si Si O O O O O Si O O O O O Si O O Si Si Si O O O O O Si O Si O O Si O Si O O O O O O Si Si Si O Si O Si O O O O O Si Si Si O O O O O O O Hf O O Hf Hf O Hf O Hf O O Hf O O O Hf O O Hf O Hf O O Hf O O O O Hf O O O Hf Hf O O O Hf O Hf O Hf O O O Hf O Hf O Hf O O O Hf O O Hf O O Hf O Hf O O O Hf O O O O O B O B O O O Pa O Pa", "tags": "011101101001001000001100111100000101100011010011010001100011010011011000122121121211212112122221111211222212211222212111211221121211122122112122111111111111", "positions_angstrom": [[3.617, 1.126, 7.425], [10.174, 3.252, 10.676], [7.468, 0.694, 15.224], [7.682, 0.865, 10.177], [2.63, 7.328, 5.598], [7.282, 6.376, 11.845], [3.524, 1.024, 11.345], [6.095, 4.151, 5.835], [6.152, 1.674, 15.176], [1.507, 3.139, 6.221], [9.418, 0.23, 6.052], [2.041, 8.287, 10.074], [2.141, 4.634, 5.982], [0.182, 6.115, 6.044], [6.079, 2.95, 10.212], [10.441, 2.784, 5.889], [6.279, 2.517, 6.026], [1.749, 6.162, 6.374], [7.219, 9.412, 6.904], [8.988, 1.961, 7.975], [7.305, 10.06, 14.09], [0.445, 9.93, 16.151], [2.459, 2.173, 5.324], [8.832, 9.543, 7.005], [7.162, 5.077, 12.81], [6.876, 7.977, 15.488], [8.744, 6.4, 11.097], [1.869, 4.565, 16.712], [9.32, 8.074, 6.609], [2.61, 7.685, 8.694], [4.846, 8.746, 6.365], [6.202, 2.205, 7.624], [6.778, 5.261, 6.826], [2.803, 6.38, 13.665], [9.443, 6.507, 6.98], [10.18, 1.697, 10.136], [7.182, 2.228, 12.494], [1.699, 2.822, 7.816], [9.465, 6.393, 8.612], [7.808, 2.2, 5.574], [2.974, 8.551, 11.384], [6.128, 6.348, 10.687], [3.26, 8.761, 6.142], [8.72, 3.955, 10.251], [5.09, 1.649, 5.309], [9.194, 1.832, 6.35], [2.965, 1.507, 9.881], [7.528, 8.435, 14.092], [9.324, 9.931, 8.503], [0.19, 3.163, 12.204], [3.969, 6.852, 9.008], [2.619, 8.9, 7.619], [6.53, 4.688, 8.326], [2.983, 2.128, 12.382], [6.564, 1.681, 11.086], [3.077, 2.262, 8.452], [6.088, 8.315, 7.271], [6.265, 6.781, 6.781], [9.437, 5.451, 9.954], [0.413, 4.68, 10.132], [3.602, 1.123, 5.794], [5.16, 0.862, 11.351], [8.343, 5.433, 6.481], [1.749, 6.509, 7.982], [0.94, 8.623, 13.914], [4.545, 8.398, 11.043], [5.746, 3.326, 8.703], [9.027, 0.93, 9.232], [5.19, 7.421, 9.943], [5.972, 8.356, 8.904], [3.092, 10.142, 5.291], [4.138, 3.494, 8.552], [2.828, 10.103, 11.805], [0.228, 7.857, 20.685], [0.277, 9.608, 22.64], [7.503, 3.916, 16.696], [1.642, 9.606, 21.165], [3.159, 7.269, 14.93], [3.659, 3.224, 14.738], [6.891, 2.599, 21.184], [6.745, 8.76, 17.347], [5.48, 0.854, 20.695], [4.165, 1.489, 15.862], [0.039, 7.234, 15.616], [9.483, 4.35, 22.276], [4.229, 5.858, 18.202], [8.335, 9.604, 22.705], [8.511, 4.17, 18.379], [4.383, 3.321, 17.616], [8.003, 4.349, 20.897], [3.901, 5.157, 13.439], [6.891, 6.1, 21.183], [3.078, 9.604, 22.699], [8.337, 6.104, 22.705], [1.642, 2.605, 21.162], [4.755, 0.648, 17.555], [3.376, 7.708, 18.715], [9.121, 8.206, 13.976], [7.456, 2.519, 19.106], [6.894, 9.601, 21.179], [9.679, 2.156, 17.741], [2.273, 1.318, 16.933], [5.521, 2.6, 22.656], [5.476, 4.349, 20.697], [1.641, 6.106, 21.165], [2.757, 7.857, 20.881], [7.64, 0.074, 16.746], [8.006, 7.851, 20.892], [9.481, 7.852, 22.275], [2.735, 4.43, 18.407], [7.027, 5.463, 18.73], [5.477, 7.845, 20.696], [8.336, 2.599, 22.709], [9.483, 0.853, 22.274], [5.522, 6.098, 22.656], [1.794, 3.353, 13.347], [0.226, 4.355, 20.684], [3.211, 0.926, 18.706], [5.472, 4.703, 15.227], [9.256, 4.56, 14.662], [0.278, 2.606, 22.641], [0.301, 1.394, 16.282], [0.858, 2.716, 14.914], [4.224, 4.354, 22.277], [5.521, 9.602, 22.646], [0.292, 5.221, 15.753], [9.903, 9.849, 18.635], [2.76, 0.854, 20.879], [7.091, 9.779, 19.093], [4.225, 7.853, 22.277], [1.849, 6.216, 19.098], [9.924, 5.419, 17.582], [8.406, 0.766, 18.707], [2.756, 4.358, 20.881], [0.277, 6.104, 22.642], [2.204, 8.979, 15.413], [0.231, 0.859, 20.683], [4.226, 0.852, 22.276], [2.021, 8.02, 17.25], [2.482, 9.624, 19.127], [8.008, 0.852, 20.889], [5.697, 4.741, 17.308], [3.079, 2.605, 22.692], [3.079, 6.107, 22.697], [8.431, 7.735, 17.784], [2.653, 7.297, 12.356], [6.99, 7.697, 12.756], [4.364, 4.371, 14.496], [3.489, 10.399, 14.964], [10.351, 8.057, 14.458], [2.145, 2.621, 19.138], [1.479, 5.394, 13.905], [8.769, 1.659, 15.024], [7.592, 3.532, 14.171], [4.901, 8.337, 17.701], [10.381, 7.992, 17.974]]}, "structure_after_r2SCAN": {"cell_angstrom": [10.5, 10.5, 28.0], "elements": "O Si Si O O Si Si O O Si O O O O O O Si Si O O O O O Si O O O O O Si O O Si Si Si O O O O O Si O Si O O Si O Si O O O O O O Si Si Si O Si O Si O O O O O Si Si Si O O O O O O O Hf O O Hf Hf O Hf O Hf O O Hf O O O Hf O O Hf O Hf O O Hf O O O O Hf O O O Hf Hf O O O Hf O Hf O Hf O O O Hf O Hf O Hf O O O Hf O O Hf O O Hf O Hf O O O Hf O O O O O B O B O O O Pa O Pa", "tags": "011101101001001000001100111100000101100011010011010001100011010011011000122121121211212112122221111211222212211222212111211221121211122122112122111111111111", "positions_angstrom": [[3.617, 1.126, 7.425], [10.279, 3.245, 10.564], [7.69, 0.708, 15.008], [7.736, 0.882, 10.196], [2.63, 7.328, 5.598], [7.297, 6.403, 11.77], [3.593, 0.984, 11.314], [6.095, 4.151, 5.835], [6.211, 1.476, 14.919], [1.507, 3.139, 6.221], [9.418, 0.23, 6.052], [2.058, 8.225, 10.112], [2.141, 4.634, 5.982], [0.182, 6.115, 6.044], [6.083, 2.948, 10.207], [10.441, 2.784, 5.889], [6.279, 2.517, 6.026], [1.749, 6.162, 6.374], [7.219, 9.412, 6.904], [8.988, 1.961, 7.975], [7.818, 10.123, 13.816], [0.401, 10.346, 15.771], [2.459, 2.173, 5.324], [8.832, 9.543, 7.005], [7.114, 5.184, 12.842], [6.399, 8.364, 15.109], [8.792, 6.359, 11.094], [1.556, 3.948, 16.76], [9.32, 8.074, 6.609], [2.61, 7.685, 8.694], [4.846, 8.746, 6.365], [6.202, 2.205, 7.624], [6.778, 5.261, 6.826], [2.699, 6.372, 13.778], [9.443, 6.507, 6.98], [10.253, 1.677, 10.08], [7.185, 2.316, 12.465], [1.699, 2.822, 7.816], [9.465, 6.393, 8.612], [7.808, 2.2, 5.574], [3.009, 8.515, 11.41], [6.161, 6.287, 10.601], [3.26, 8.761, 6.142], [8.786, 3.923, 10.251], [5.09, 1.649, 5.309], [9.194, 1.832, 6.35], [2.997, 1.512, 9.886], [7.482, 8.506, 13.889], [9.324, 9.931, 8.503], [0.427, 3.182, 12.033], [3.969, 6.852, 9.008], [2.619, 8.9, 7.619], [6.53, 4.688, 8.326], [3.142, 2.081, 12.402], [6.6, 1.688, 11.069], [3.077, 2.262, 8.452], [6.088, 8.315, 7.271], [6.265, 6.781, 6.781], [9.472, 5.431, 9.93], [0.463, 4.684, 9.998], [3.602, 1.123, 5.794], [5.23, 0.814, 11.326], [8.343, 5.433, 6.481], [1.749, 6.509, 7.982], [0.719, 8.417, 13.914], [4.568, 8.325, 11.062], [5.746, 3.326, 8.703], [9.058, 0.925, 9.224], [5.206, 7.391, 9.924], [5.972, 8.356, 8.904], [3.092, 10.142, 5.291], [4.138, 3.494, 8.552], [2.873, 10.082, 11.77], [0.158, 7.609, 20.448], [0.207, 9.36, 22.403], [7.497, 3.827, 16.64], [1.572, 9.359, 20.928], [2.878, 7.151, 15.153], [3.658, 2.996, 14.798], [6.821, 2.352, 20.947], [6.325, 8.921, 17.019], [5.41, 0.607, 20.458], [4.283, 1.07, 15.488], [-0.031, 7.058, 15.701], [9.413, 4.103, 22.039], [4.103, 5.583, 17.984], [8.265, 9.356, 22.468], [8.529, 3.897, 18.324], [4.426, 2.896, 17.891], [7.933, 4.102, 20.66], [3.726, 5.032, 13.641], [6.821, 5.853, 20.946], [3.008, 9.357, 22.463], [8.267, 5.856, 22.468], [1.572, 2.358, 20.926], [5.039, 0.208, 17.161], [3.141, 7.532, 18.419], [8.906, 7.727, 14.111], [7.318, 2.28, 18.871], [6.824, 9.354, 20.942], [9.704, 2.127, 17.729], [2.614, 1.087, 16.778], [5.451, 2.352, 22.419], [5.406, 4.102, 20.46], [1.571, 5.859, 20.928], [2.687, 7.609, 20.644], [7.786, 0.061, 16.513], [7.936, 7.604, 20.655], [9.411, 7.605, 22.038], [2.67, 4.134, 18.35], [7.037, 5.279, 18.747], [5.407, 7.598, 20.46], [8.266, 2.352, 22.472], [9.413, 0.606, 22.037], [5.452, 5.85, 22.419], [1.931, 3.377, 13.237], [0.156, 4.107, 20.447], [3.641, 0.846, 18.575], [5.359, 4.547, 15.388], [9.159, 4.618, 14.596], [0.208, 2.358, 22.404], [0.714, 1.646, 16.386], [0.812, 2.81, 14.716], [4.154, 4.106, 22.04], [5.451, 9.354, 22.409], [0.257, 5.038, 15.606], [9.796, 9.53, 18.485], [2.69, 0.606, 20.642], [6.99, 9.628, 18.851], [4.155, 7.605, 22.04], [1.751, 5.94, 18.876], [9.824, 5.306, 17.502], [8.413, 0.525, 18.44], [2.686, 4.111, 20.644], [0.207, 5.856, 22.405], [1.93, 8.965, 15.415], [0.161, 0.612, 20.446], [4.156, 0.605, 22.039], [1.601, 8.112, 17.313], [2.944, 9.514, 18.935], [7.938, 0.605, 20.652], [5.666, 4.424, 17.492], [3.009, 2.357, 22.455], [3.009, 5.859, 22.46], [8.085, 7.726, 17.324], [2.713, 7.313, 12.478], [6.996, 7.836, 12.497], [4.258, 4.213, 14.662], [3.448, 10.035, 14.702], [10.19, 7.788, 14.497], [2.077, 2.265, 18.916], [1.342, 5.402, 13.845], [8.734, 1.951, 14.894], [7.485, 3.588, 14.18], [4.72, 7.972, 17.41], [9.936, 7.579, 17.991]]}, "run_times": ["melt and quench of 2 cells with the learned potential PET-MAD, 64 runs (156 atoms): 2,902 to 4,770 s each on 4 vCPUs (AMD EPYC).", "r²SCAN relaxation, 127 runs (156 atoms): 248 to 3,036 s each on 16 vCPUs (AMD EPYC, Intel Xeon).", "HSE06 single point, 4 runs (156 atoms): 382 to 562 s each on 16 vCPUs (AMD EPYC)."]}